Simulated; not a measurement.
{"formula": "MgZrRh", "space_group": "Pnma", "property": "optical response and colour of a metal", "method": {"name": "r²SCAN", "program": "dft", "known_error": "In our tests on 21 metals, its reflectance near 633 nm missed the measured one by 4 percentage points in the median, but by 19 to 28 in copper, TiN and AuAl₂, and in an earlier test by 38 in VN."}, "notes": ["The spectrum is that of independent particles, without local fields or spin–orbit coupling. The free electrons' damping isn't calculated, but taken as 0.1 eV. The transitions between bands are smeared by 0.1 eV, and their lifetimes, which would smooth peaks and dips, are left out.", "A reflectance is a flat surface's at normal incidence, and the colour is that of its mirror reflection in daylight. They and ε are means over polarisations. The film is free-standing and has that mean ε, and the sunlight is AM1.5G. The sphere is far smaller than the wavelength, and a value for a range is a mean over photon energy.", "The lowest plasmon is taken as the first energy at which ε₁ rises through zero with an ε₂ under 2, or under 5 if that zero is sharp. The strongest peak of energy loss can lie far higher. Over 8 eV ε₁ often grazes zero, so the plasmon can be many eV wide, and another zero could have counted. Its energy hasn't been tested against measurement."], "values": {"unscreened_plasma_energy_of_free_electrons_eV": 3.42, "least_unscreened_plasma_energy_over_polarisations_eV": 2.64, "polarisation_of_plasmon_and_onset": "along b", "lowest_plasmon_eV": 13.46, "interband_onset_eV": null, "reflectance_percent": {"450 nm": 52, "550 nm": 54, "633 nm": 54, "650 nm": 54}, "permittivity_at_633_nm": {"ε1": 0.05, "ε2": 19}, "interband_ε2": {"0.5 eV": 86, "0.75 eV": 60, "1 eV": 41, "1.25 eV": 33, "1.5 eV": 25, "2 eV": 20, "3 eV": 15, "5 eV": 7.2}, "colour_CIELAB": {"L*": 78, "a*": 0, "b*": 2, "C*": 2}, "sunlight_absorbed_by_an_opaque_piece_percent": 40, "daylight_through_a_10_nm_film_percent": 23, "width_of_hyperbolic_range_eV": 0.0, "absorption_of_a_small_sphere_in_water_um2_per_um3": {"400 to 700 nm": 15, "700 to 1350 nm": 5.2}, "mean_interband_ε2_from_800_to_2500_nm": 47}, "structure": {"cell": {"a": 6.416, "b": 4.322, "c": 8.001}, "sites": [["Mg", "4c", 0.1382, 0.25, 0.0592], ["Zr", "4c", 0.0366, 0.25, 0.6715], ["Rh", "4c", 0.224, 0.25, 0.3829]], "relaxed_in": "r²SCAN", "starting_structure": "a calculated one from the Alexandria database"}, "ground_state": {"method": "r²SCAN", "program": "dft", "energy_above_hull_meV_per_atom": 34, "magnetic_order": "none"}, "notes_on_the_results": {"notes": ["The free electrons' plasma energy is 3.42 eV (3.5 along a, 4.0 along b and 2.6 along c). The plasmon is given for light polarised along b, where the crystal conducts best. That polarisation's ε₁ first rises through zero at 1.79 eV, but with an ε₂ of 16 that is too damped to count as a plasmon. The lowest zero that is sharp, or has little loss, is the plasmon at 13.46 eV.", "For light polarised along b, the ε₂ of the transitions between bands is already over 1 at 0.3 eV, the lowest energy that is looked at, so no onset is given. A clear window, in which it stays under 1 just above the plasmon, is looked for only where the plasmon lies under 5 eV.", "At 633 nm, by axis, ε is −6.5 + 19i along a, 1.9 + 17i along b and 4.8 + 23i along c. Depending on the polarisation, it reflects 60% along a, 49% along b and 53% along c, a contrast of 11 points.", "The absorption of a small sphere of it in water has no strong, clear peak between 0.5 and 5 eV, but rises to 73 μm² per μm³ by 5 eV. The sphere's plasmon needs ε₁ near −3.5 and a small ε₂.", "From 1.47 eV to 2.87 eV, ε₁ is negative for one polarisation and positive for another, and that is the widest of several such stretches. But to count as hyperbolic it has to be larger in size than ε₂ in both, and no such range is 0.05 eV wide. Within that stretch it comes nearest at 1.92 eV, where ε is −7.2 + 19i along a, 1.5 + 17i along b and 4.7 + 22i along c.", "The remaining notes are on the crystal's structure and ground state.", "The crystal lies 34 meV per atom above another structure of this formula, one built by analogy with a form of MgRhGe, in space group Pnma too but with its atoms arranged differently."]}, "run_times": {"this_property": ["r²SCAN single point with independent-particle optics (12 atoms, 280 k-points, 140-point k-mesh for the optics, 185 bands, k·p interpolation between the k-points): 2.5 min on 4 vCPUs (Intel Xeon)."]}}